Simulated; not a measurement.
{"formula": "SnNb3S6", "space_group": "P6_3/mcm", "property": "Mössbauer parameters", "of": {"nucleus": "119Sn"}, "method": {"name": "r²SCAN", "program": "dft", "known_error": "In our tests its isomer shifts missed 27 measured ones by 0.12 mm/s on average, and its splittings were typically a quarter off, and too large for tin(II)."}, "notes": ["The parameters are for atoms at rest. Velocities are for the γ ray of 23.87 keV. The splitting has the sign of eQVzz, for the excited level's tabulated quadrupole moment Q of −132 mb (Stone, IAEA, INDC(NDS)-0833, 2021).", "The isomer shift is against CaSnO₃ or SnO₂, from the density at the nucleus by a straight line that is fitted to the measured shifts of 27 sites. How well it ranks similar crystals hasn't been tested.", "Spin–orbit coupling is left out, which can move the gradients at and beside Sn. In our tests it moved some heavy elements' by next to nothing, and Bi's in Bi₂Se₃ by over half."], "structure": {"cell": {"a": 5.827, "c": 14.479}, "sites": [["Sn", "2b", 0, 0, 0], ["Nb", "2a", 0, 0, 0.25], ["Nb", "4c", "1/3", "2/3", 0.25], ["S", "12k", 0.3347, 0, 0.1428]], "relaxed_in": "r²SCAN", "starting_structure": "a calculated one from the Materials Project"}, "values": {"sites": {"Sn": {"isomer_shift_mm_per_s": 3.83, "quadrupole_splitting_mm_per_s": 0.15, "Vzz_1e21_V_per_m2": -1.76, "asymmetry": 0, "Vzz_axis": "along c"}}}, "ground_state": {"method": "r²SCAN", "program": "dft", "energy_above_hull_meV_per_atom": 0, "magnetic_order": "none"}, "notes_on_the_results": {"notes": ["By Löwdin's projections, Sn's valence shell holds 1.87 s and 1.55 p electrons, of which the p orbital along the axis of Vzz holds 0.53 electrons, and the two across it 0.51 each on average. These counts move charge from anions to cations, so they compare only between sites with like neighbours, and to about 0.03 electron. In our tests an imbalance of under 0.2 electron followed the gradient poorly. In a few test crystals an s electron was worth about +3.6 mm/s of shift, and a p electron −0.4."]}, "run_times": {"this_property": ["r²SCAN single point with electric field gradients, 2 runs (20 atoms): 8 s (324 k-points) and 10 s (605 k-points) on 16 vCPUs (AMD EPYC).", "r²SCAN single point (20 atoms, 324 k-points): 11 s on 16 vCPUs (AMD EPYC).", "Together these used 7.7 vCPU-minutes."]}}